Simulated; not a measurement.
{"material": "amorphous Si₈₃La₁₇ oxynitride with 47% N", "nominal_atomic_percent": {"La": 6.67, "N": 28.57, "O": 32.22, "Si": 32.54}, "how_its_cells_were_made": "The learned potential PET-MAD-S 1.6 cooled 6 melts of about 100 atoms (starting temperature 3800 to 4200 K) at 84 to 91 K/ps, with its pressure corrected to DFT's, to 45% of their starting temperature, and then to 300 K in a few ps. VASP, in r²SCAN+rVV10 without spin, then relaxed each glass's atoms and volume at 0 K. Springs kept the hot anions from pairing. So fast a quench leaves more disorder than a real glass has, and the composition may really crystallise or unmix.", "cell": "Number 3 of 6. One cell's values scatter about the glass's.", "atoms_in_the_cell": {"La": 6, "N": 28, "O": 31, "Si": 32}, "structure": {"method": "A learned potential's quench, last relaxed in r²SCAN+rVV10 by our DFT code.", "cubic_cell_side_angstrom": 10.649, "positions_angstrom": {"La": [[10.37, 5.71, 1.58], [3.78, 9.48, 4.13], [0.77, 4.32, 8.73], [5.78, 5.81, 4.82], [3.04, 3.91, 2.2], [1.47, 0.97, 6.12]], "N": [[0.86, 6.71, 9.19], [10.12, 0.88, 7.39], [2.67, 1.2, 0.15], [9.45, 8.61, 8.94], [6.91, 8.1, 4.94], [10.48, 7.81, 0.69], [7.83, 7.14, 7.48], [5.5, 8.51, 7.25], [8.69, 4.97, 9.12], [1.63, 5.9, 5.9], [6.69, 3.54, 10.33], [4.91, 3.31, 8.15], [5.16, 10.51, 1.08], [3.92, 9.73, 9.2], [3.1, 5.16, 9.21], [7.44, 2.05, 7.65], [6.36, 4.56, 2.49], [3.98, 1.76, 5.83], [7.33, 1.83, 2.02], [8.07, 9.79, 6.91], [2.21, 3.37, 6.9], [4.76, 2.65, 1.36], [9.97, 5.66, 4.28], [5.53, 1.11, 9.66], [6.67, 8.9, 9.61], [3.03, 7.55, 7.78], [5.92, 5.95, 8.91], [1.02, 9.93, 9.38]], "O": [[0.86, 3.46, 4.62], [7.3, 6.12, 0.51], [9.93, 1.77, 1.01], [9.91, 5.4, 6.9], [1.41, 1.77, 2.26], [8.57, 9.66, 0.79], [3.26, 8.34, 2.38], [7.02, 9.92, 2.96], [4.55, 6.16, 1.41], [9.06, 3.1, 5.49], [2.02, 6.04, 1.86], [6.51, 2.63, 5.14], [2.78, 1.25, 8.18], [6.5, 7.3, 2.63], [5.17, 0.98, 3.51], [5.95, 10.63, 5.62], [9.77, 1.04, 3.49], [3.36, 4.39, 4.43], [4.29, 5.49, 6.77], [1.6, 10.59, 4.09], [3.11, 9.77, 6.43], [9.0, 8.26, 2.93], [8.7, 0.35, 9.34], [1.08, 3.72, 0.61], [7.36, 4.66, 6.6], [3.02, 7.6, 10.53], [9.39, 3.51, 2.89], [3.88, 7.28, 5.07], [0.29, 9.98, 1.97], [10.18, 7.86, 6.22], [0.46, 1.86, 9.64]], "Si": [[0.95, 2.07, 0.62], [0.62, 0.52, 2.97], [6.35, 3.21, 1.42], [10.61, 6.33, 5.71], [10.51, 0.5, 8.98], [5.39, 1.42, 5.09], [8.47, 0.66, 7.61], [9.75, 8.94, 1.65], [3.12, 6.65, 6.35], [2.58, 0.15, 9.44], [7.42, 8.42, 3.4], [6.2, 2.48, 8.98], [7.2, 5.1, 9.87], [5.42, 10.07, 10.02], [4.54, 4.99, 8.37], [9.02, 1.98, 2.33], [2.55, 6.74, 9.22], [6.39, 7.56, 8.38], [8.43, 5.54, 7.6], [3.17, 7.11, 1.4], [9.93, 3.98, 4.38], [8.28, 9.41, 9.87], [6.17, 6.02, 1.69], [4.36, 1.35, 0.44], [7.62, 3.07, 6.25], [9.02, 8.37, 7.29], [2.11, 4.25, 5.46], [0.27, 8.19, 9.74], [6.62, 9.24, 6.13], [3.63, 2.47, 7.3], [6.22, 0.5, 2.29], [3.88, 9.0, 7.63]]}}, "density": {"method": "The volume that VASP's r²SCAN+rVV10 gave after the learned potential's quench.", "known_error": "It was 4% from the measured density (root mean square) in 45 oxide glasses and dense films.", "g_per_cm3": 3.6}, "thermal_conductivity": {"method": "Calculated by the harmonic theory of Allen and Feldman, in r²SCAN+rVV10 without spin, by our plane-wave PAW DFT code. That relaxed the cell's atoms again at its volume, to 0.003 eV/Å, and found its force constants by perturbation theory, at 500 eV and Γ. They were interpolated to 4×4×4 wavevectors, with the long-ranged forces of the Born charges. A mode's diffusivity sums its couplings to the others by the heat flux, and we gave that sum's delta function a Gaussian's standard deviation of 1.6 meV, which is four spacings of the lower half of the modes. The modes have Bose–Einstein statistics, and the structure is frozen at every temperature. Anharmonicity, the long free paths of sound waves, any electrons' heat and a film's interfaces are left out.", "known_error": "It usually reads low, and it failed its check on films. For about 55 bulk oxide glasses at room temperature, it gave a median 0.8 of the measured value, and 0.65 to 1.1 for eight in ten. About a quarter of those were measured as diffusivities, which we multiplied by our own heat capacities. For 19 oxide and nitride films the median was 0.8 too, but that range was 0.5 to 1.6, and it predicted the changes between one laboratory's films no better than assuming none. In–Zn and In–Ga–Zn oxides read 0.45 to 0.75, and no oxide of Hf or Zr could be checked. Other temperatures are nearly unchecked, and the cold values can be much lower still, as Si₃N₄'s was at 100 K.", "at_300_k_w_per_m_k": 0.926, "along_x_y_and_z_at_300_k_w_per_m_k": [0.939, 0.995, 0.845], "by_temperature_w_per_m_k": {"100 K": 0.364, "150 K": 0.564, "200 K": 0.719, "250 K": 0.836, "300 K": 0.926, "400 K": 1.05, "500 K": 1.12, "600 K": 1.17}}, "dielectric_response": {"method": "Perturbation theory in r²SCAN+rVV10 by our DFT code, on a shifted 2×2×2 mesh, with the ions' part from the harmonic modes at Γ. One soft mode can dominate that part in a cell.", "known_error": "These weren't themselves checked against measurements. In 356 oxide cells both constants were a median 2% above those of a method in VASP, whose static constant erred by about 25% against measured oxides. That one was 1.6 to 1.8 times too high for five of nine films with much La or Zr, and only 0.4 to 0.6 of the four highest measured constants, those of Nb₂O₅, SrTa₂O₆, LaLuO₃ and a bismuth borate.", "electronic_dielectric_constant": 3.52, "static_dielectric_constant": 10.1, "mean_born_charges_e": {"La": 4.05, "N": -2.36, "O": -2.03, "Si": 3.27}}, "run_times": ["r²SCAN+rVV10 relaxation, perturbation theory with a field and Allen–Feldman sums in our DFT code (97 atoms): 426 s on 16 vCPUs (AMD EPYC)."]}